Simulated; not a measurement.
{"reaction": "ZrCp(NMe2)3 + NH3 → ZrCp(NH2)(NMe2)2 + HNMe2", "what": "Exchange of NMe2 in (cyclopentadienyl)tris(dimethylamido)zirconium with NH3, in the gas", "ligands": {"Cp": "cyclopentadienyl", "NMe2": "dimethylamido", "NH2": "amido"}, "about": "Each species is calculated as one uncharged molecule in vacuum, in its lowest form found, whatever its form in a real solid, liquid or vapour. Molecules are chosen to fill series, and some have never been made.", "series": ["Exchange of NMe2 in MCp(NMe2)3 with NH3, in the gas", "Exchange of NMe2 in ZrCp(NMe2)3 with a co-reactant, in the gas"], "method": {"program": "The DFT code, in Gaussian basis sets, with all electrons and scalar relativity (X2C).", "structures": "Shapes, conformers and spins were searched with the learned potential OrbMol-v2. The lowest few of each spin were then relaxed in PBE0-D3(BJ), which also gave the harmonic vibrations. That used x2c-TZVPPall on C and H, and the energies' basis on other atoms.", "energies": "Single points on those structures, each with a search for lower electronic states, in x2c-TZVPPall (quadruple zeta from K on) with added diffuse functions, and with no counterpoise correction. Open shells are unrestricted, and so is a singlet where that lowers it. Each species has the spin that is lowest in ωB97M-V, which is the main method. ωB97M(2) is a double hybrid.", "CCSD(T)": "On restricted Hartree–Fock orbitals, in x2c-TZVPPall, plus MP2's change on going to x2c-QZVPPall with added diffuse functions. Hf to Hg instead have cc-pwCVTZ-PP and cc-pwCVQZ-PP, with core potentials. The valence is correlated, with any shells just under it, and the rest is frozen. It isn't extrapolated to a complete basis.", "thermal_terms": "An ideal gas at 1 bar, of rigid rotors with PBE0-D3(BJ)'s unscaled harmonic vibrations. The entropy of modes under about 100 cm⁻¹ is damped by Grimme's formula. Only one conformer counts, so entropies and free energies of floppy molecules are rough. All the methods share these terms, and the spin–orbit shift.", "charges_and_bond_orders": "Intrinsic charges and spin populations come from the DFT code's own form of intrinsic atomic orbitals, and bond orders are Wiberg–Mayer indices in similar orbitals.", "spin_orbit_coupling": "Its shift is that of self-consistent two-component PBE0, in a triple-zeta basis with spin–orbit core potentials on heavy atoms. A light degenerate radical has its first-order lowering instead, and a free F, Cl or Br atom has its hydride's shift plus that lowering (an atom's from the DFT code's built-in PBE atom)."}, "check_against_measurements": "This reaction counts as unchecked, as the check had too few cases like it. On 30 measured exchange enthalpies (nearly all the mean, per ligand, of replacing all of a centre's halides, methyls or hydrides with HF or water), ωB97M-V is off by a mean of 5 kJ/mol (11%), and passes the marks that were set beforehand.", "check_of_the_search": "Of 139 random reactions that were searched again, with 2.5 times the effort and other random starts, 0 of 263 species and 2 of 32 saddles came out over 4 kJ/mol lower. The largest fall in a barrier was 41 kJ/mol (13%). The reaction enthalpies moved by a mean of 0.1 kJ/mol (0.04%). That leaves out 1 whose repeat hadn't ended.", "products_less_reactants": {"enthalpy_at_298_K_kJ_per_mol": {"ωB97M-V": 0.6, "PBE0-D3(BJ)": 3.7, "r²SCAN-D4": 2.9, "ωB97M(2)": 3.2, "CCSD(T)": 5.0}, "agreement": "The 5 values leave its sign open, as at least one is within 4 kJ/mol of zero. They span 4 kJ/mol.", "its_parts_kJ_per_mol": {"ωB97M-V electronic energy": -0.1, "spin–orbit shift": 0.0, "PBE0-D3(BJ) zero-point energy": 4.0, "heating to 298 K": -3.4}, "PBE0-D3(BJ)_entropy_at_298_K_J_per_mol_K": 26, "ωB97M-V_Gibbs_energy_at_1_bar_kJ_per_mol": {"298 K": -7, "500 K": -14, "700 K": -21}, "D3(BJ)_dispersion's_part_of_PBE0's_value_kJ_per_mol": 12.2}, "barrier": {"path": "One step, in the reactant's spin, in which one molecule of the co-reactant binds to the centre, and passes a hydrogen to the leaving ligand's donor atom. No other mechanism was searched, and one may be faster. Any complex of the two reactants isn't calculated here. Where a Lewis acid meets a base such as NH3 or H2O, the barrier from their complex can be higher by 100 kJ/mol or more.", "search": "It's the lowest found in 40 tries with the learned potential OrbMol-v2, refined in PBE0-D3(BJ). Only the potential's own saddle, which lies close by, was followed downhill to both sides.", "check_against_measurements": "This kind of step is unchecked, as the check had no such case. A check on 9 measured activation energies (of β-hydride elimination from alkyls of B, Al and Ga, and of the decay of SiH4, Si2H6 and GeH4) missed its marks, as only 5 gave a saddle in PBE0. With ωB97M-V added for such saddles, 9 of the same cases give one, and ωB97M-V is off by a mean of 10 kJ/mol (6.3%), and most on Si2H6, whose saddle lies under its products. Its changes between like molecules are 83% off, and too few are clear for a verdict.", "from_the_separate_reactants_to_the_saddle_without_tunnelling": {"enthalpy_at_298_K_kJ_per_mol": {"ωB97M-V": 22.8, "PBE0-D3(BJ)": 19.0, "r²SCAN-D4": 16.5, "ωB97M(2)": 24.6, "CCSD(T)": 22.4}, "agreement": "The 5 values agree on its sign. They span 8 kJ/mol, or 36% of ωB97M-V's.", "its_parts_kJ_per_mol": {"ωB97M-V electronic energy": 30.2, "spin–orbit shift": 0.0, "PBE0-D3(BJ) zero-point energy": -1.2, "heating to 298 K": -6.2}, "PBE0-D3(BJ)_entropy_at_298_K_J_per_mol_K": -175, "ωB97M-V_Gibbs_energy_at_1_bar_kJ_per_mol": {"298 K": 75, "500 K": 109, "700 K": 142}, "D3(BJ)_dispersion's_part_of_PBE0's_value_kJ_per_mol": -20.0}, "saddle_in_PBE0-D3(BJ)": {"imaginary_wavenumber_cm⁻¹": 1148, "breaking": [{"bond": "N–H", "length_Å": 1.259, "order": 0.47}, {"bond": "Zr–N", "length_Å": 2.364, "order": 0.42}], "forming": [{"bond": "N–H", "length_Å": 1.31, "order": 0.39}, {"bond": "Zr–N", "length_Å": 2.369, "order": 0.41}], "moving_hydrogen's_intrinsic_charge_e": 0.29, "centre's_intrinsic_charge_e": 1.4, "atoms_Å": "Zr 0.000 0.000 0.000; C -0.716 2.273 0.909; C -0.871 1.332 1.950; C -1.897 0.437 1.585; C -2.365 0.813 0.312; C -1.636 1.950 -0.105; H 0.008 3.073 0.879; H -0.301 1.291 2.865; H -2.241 -0.404 2.166; H -3.139 0.313 -0.248; H -1.759 2.471 -1.043; C 2.798 -0.443 0.099; N 1.839 0.337 0.837; C 2.490 1.226 1.753; H 3.493 0.187 -0.478; H 3.400 -1.090 0.754; H 2.303 -1.120 -0.613; H 3.186 1.904 1.235; H 3.082 0.677 2.501; H 1.767 1.840 2.288; C -0.103 -2.067 -2.534; N -0.726 -0.841 -2.087; C -2.045 -0.696 -2.652; H -0.594 -2.964 -2.140; H -0.113 -2.142 -3.632; H 0.941 -2.109 -2.211; H -2.037 -0.873 -3.737; H -2.778 -1.396 -2.223; H -2.424 0.316 -2.491; C 0.645 -2.536 1.768; N -0.131 -1.959 0.701; C -1.300 -2.763 0.460; H 1.001 -3.545 1.508; H 0.055 -2.642 2.694; H 1.511 -1.917 1.998; H -1.039 -3.790 0.160; H -1.929 -2.853 1.363; H -1.920 -2.337 -0.331; N 0.851 1.062 -1.938; H 0.070 0.164 -2.350; H 0.582 2.013 -2.146; H 1.831 0.970 -2.172"}}, "rates": {"method": "Transition-state theory for this one path, with no tunnelling or recrossing, for a free precursor molecule in 100 Pa of the co-reactant. It's capped where the step or its reverse would outrun the collisions of hard spheres 5 Å across. Where the two bind by over about 90 kJ/mol, most of the precursor can be held as their complex, and reacts more slowly than this. It's the forward rate alone, in the high-pressure limit, so a small molecule at a reactor's pressure can be far slower, and a surface far faster. The rates aren't checked against measurements, and an error of 10 kJ/mol changes one 8-fold at 300 °C. The methods share their entropies, whose error can be tenfold too, and isn't in the spread.", "200 °C": {"log10_of_the_rate_per_s": {"ωB97M-V": -1.6, "PBE0-D3(BJ)": -1.1, "r²SCAN-D4": -0.9, "ωB97M(2)": -1.8, "CCSD(T)": -1.5}, "spread_across_methods_in_powers_of_ten": 0.9, "in_ωB97M-V": {"set_by": "the saddle", "ΔH_kJ_per_mol": 23, "log10_of_the_prefactor_of_exp(−ΔH/RT)_per_s": 1.0}}, "300 °C": {"log10_of_the_rate_per_s": {"ωB97M-V": -1.0, "PBE0-D3(BJ)": -0.6, "r²SCAN-D4": -0.4, "ωB97M(2)": -1.1, "CCSD(T)": -0.9}, "spread_across_methods_in_powers_of_ten": 0.7, "in_ωB97M-V": {"set_by": "the saddle", "ΔH_kJ_per_mol": 24, "log10_of_the_prefactor_of_exp(−ΔH/RT)_per_s": 1.2}}, "400 °C": {"log10_of_the_rate_per_s": {"ωB97M-V": -0.5, "PBE0-D3(BJ)": -0.2, "r²SCAN-D4": 0.0, "ωB97M(2)": -0.7, "CCSD(T)": -0.5}, "spread_across_methods_in_powers_of_ten": 0.6, "in_ωB97M-V": {"set_by": "the saddle", "ΔH_kJ_per_mol": 25, "log10_of_the_prefactor_of_exp(−ΔH/RT)_per_s": 1.4}}}, "species": [{"species": "ZrCp(NMe2)3", "name": "(cyclopentadienyl)tris(dimethylamido)zirconium", "formula": "C11H23N3Zr", "spin": "singlet", "starts_relaxed": {"by the learned potential": 32, "by DFT, until clearly higher": 1}, "in_PBE0-D3(BJ)": {"bonds_to_the_centre": [{"ligand": "Cp", "count": 1, "binds": "by 5 of its 5 possible donor atoms", "distances_Å": {"Zr–C": [2.529, 2.553, 2.557, 2.573, 2.578]}, "sum_of_those_bonds'_orders": 1.01, "ligand's_intrinsic_charge_e": -0.39}, {"ligand": "NMe2", "count": 2, "distances_Å": {"Zr–N": 2.054}, "bond_order": 0.97, "relaxed_force_constant_N_per_m": 270, "ligand's_intrinsic_charge_e": -0.31}, {"ligand": "NMe2", "count": 1, "distances_Å": {"Zr–N": 2.066}, "bond_order": 0.9, "relaxed_force_constant_N_per_m": 258, "ligand's_intrinsic_charge_e": -0.36}], "angles_degrees": {"Cp–Zr–N": [110, 116, 117], "N–Zr–N": [103, 105]}, "centre's_charge_e": {"intrinsic": 1.36, "Bader": 2.33}, "dipole_moment_D": 0.27, "highest_filled_level_eV": -5.5, "orbital_gap_eV": 5.17, "zero_point_energy_kJ_per_mol": 861.6, "entropy_at_298_K_J_per_mol_K": 606, "strongest_harmonic_infrared_bands_[cm⁻¹,km/mol]": [[806, 142], [984, 352], [2950, 320], [2960, 352], [2995, 200]], "atoms_Å": "Zr 0.000 0.000 0.000; C -0.798 2.393 0.529; C -0.728 1.720 1.770; C -1.702 0.704 1.772; C -2.362 0.735 0.526; C -1.808 1.787 -0.238; H -0.174 3.217 0.218; H -0.046 1.941 2.578; H -1.893 0.008 2.575; H -3.157 0.077 0.209; H -2.100 2.060 -1.240; C 2.848 -0.035 -0.615; N 1.905 0.752 0.153; C 2.561 1.873 0.765; H 3.324 0.559 -1.409; H 3.650 -0.437 0.022; H 2.356 -0.885 -1.098; H 3.030 2.528 0.015; H 3.363 1.548 1.445; H 1.862 2.474 1.344; C -0.575 -1.759 -2.555; N -0.228 -0.481 -1.996; C -0.159 0.541 -3.007; H -1.562 -1.747 -3.045; H 0.153 -2.077 -3.318; H -0.594 -2.528 -1.781; H 0.575 0.290 -3.788; H -1.126 0.699 -3.513; H 0.148 1.500 -2.578; C 1.182 -2.395 1.651; N 0.077 -1.836 0.917; C -1.110 -2.639 1.051; H 1.436 -3.403 1.291; H 0.957 -2.485 2.725; H 2.070 -1.769 1.550; H -0.957 -3.654 0.656; H -1.427 -2.743 2.101; H -1.947 -2.205 0.496"}}, {"species": "NH3", "name": "ammonia", "formula": "H3N", "smiles": "N", "spin": "singlet"}, {"species": "ZrCp(NH2)(NMe2)2", "name": "amido(cyclopentadienyl)bis(dimethylamido)zirconium", "formula": "C9H19N3Zr", "spin": "singlet", "starts_relaxed": {"by the learned potential": 32, "by DFT, until clearly higher": 1}, "in_PBE0-D3(BJ)": {"bonds_to_the_centre": [{"ligand": "Cp", "count": 1, "binds": "by 5 of its 5 possible donor atoms", "distances_Å": {"Zr–C": [2.506, 2.522, 2.53, 2.568, 2.577]}, "sum_of_those_bonds'_orders": 1.07, "ligand's_intrinsic_charge_e": -0.37}, {"ligand": "NH2", "count": 1, "distances_Å": {"Zr–N": 2.069}, "bond_order": 0.96, "relaxed_force_constant_N_per_m": 265, "ligand's_intrinsic_charge_e": -0.38}, {"ligand": "NMe2", "count": 2, "distances_Å": {"Zr–N": 2.057}, "bond_order": 0.94, "relaxed_force_constant_N_per_m": 269, "ligand's_intrinsic_charge_e": -0.33}], "angles_degrees": {"Cp–Zr–N": [110, 111, 120], "N–Zr–N": [101, 102, 111]}, "centre's_charge_e": {"intrinsic": 1.38, "Bader": 2.34}, "dipole_moment_D": 0.16, "highest_filled_level_eV": -5.75, "orbital_gap_eV": 5.44, "zero_point_energy_kJ_per_mol": 713.2, "entropy_at_298_K_J_per_mol_K": 553, "strongest_harmonic_infrared_bands_[cm⁻¹,km/mol]": [[411, 133], [809, 169], [980, 143], [2957, 306], [2966, 217]], "atoms_Å": "Zr 0.000 0.000 0.000; C -1.178 1.332 -1.800; C 0.175 1.737 -1.798; C 0.418 2.417 -0.586; C -0.785 2.440 0.153; C -1.770 1.775 -0.598; H -1.669 0.778 -2.586; H 0.897 1.546 -2.576; H 1.363 2.835 -0.271; H -0.921 2.877 1.130; H -2.791 1.606 -0.292; N 0.715 0.328 1.914; H 1.183 -0.390 2.451; H 0.666 1.159 2.482; C 2.849 -0.601 -0.848; N 1.503 -1.117 -0.849; C 1.383 -2.295 -1.666; H 3.188 -0.319 -1.857; H 2.927 0.282 -0.208; H 3.564 -1.343 -0.462; H 1.653 -2.101 -2.716; H 0.358 -2.670 -1.650; H 2.045 -3.100 -1.311; C -1.219 -2.458 0.871; N -1.544 -1.345 0.006; C -2.873 -1.464 -0.520; H -0.193 -2.381 1.250; H -1.286 -3.417 0.336; H -1.884 -2.513 1.745; H -3.105 -0.635 -1.188; H -3.631 -1.478 0.278; H -2.996 -2.396 -1.091"}}, {"species": "HNMe2", "name": "dimethylamine", "formula": "C2H7N", "smiles": "CNC", "spin": "singlet"}], "run_times": ["search over shapes, conformers and spins, with the learned potential OrbMol-v2, 4 runs (4 to 38 atoms): 11 to 252 s each on 4 vCPUs (AMD EPYC, Intel Xeon).", "PBE0-D3(BJ) relaxations and vibrations, in the DFT code, 2 runs (32 to 38 atoms): 212 to 340 s each on 16 vCPUs (AMD EPYC).", "single points in four functionals, with PBE0's charges and bond orders, in the DFT code, 3 runs (32 to 42 atoms): 150 to 260 s each on 16 vCPUs (AMD EPYC).", "PBE0-D3(BJ) relaxations and vibrations, in the DFT code, 2 runs (4 to 10 atoms): 7 to 17 s each on 4 vCPUs (AMD EPYC).", "single points in four functionals, with PBE0's charges and bond orders, in the DFT code, 2 runs (4 to 10 atoms): 15 to 28 s each on 4 vCPUs (AMD EPYC).", "PBE0 single points without and with spin–orbit coupling, in the DFT code, 3 runs (32 to 42 atoms): 14 to 25 s each on 16 vCPUs (AMD EPYC).", "CCSD(T) in a triple-zeta basis, and MP2 in a quadruple-zeta one, in the DFT code, 3 runs (32 to 42 atoms): 84 to 179 s each on one H200.", "PBE0 single points without and with spin–orbit coupling, in the DFT code, 2 runs (4 to 10 atoms): 3 to 4 s each on 4 vCPUs (AMD EPYC).", "CCSD(T) in a triple-zeta basis, and MP2 in a quadruple-zeta one, in the DFT code (4 atoms): 3 s on 4 vCPUs (AMD EPYC).", "CCSD(T) in a triple-zeta basis, and MP2 in a quadruple-zeta one, in the DFT code (10 atoms): 11 s on 8 vCPUs (AMD EPYC).", "search for the saddle point, with the learned potential OrbMol-v2 (42 atoms): 1,931 s on 4 vCPUs (AMD EPYC).", "PBE0-D3(BJ) saddle search and vibrations, in the DFT code (42 atoms): 371 s on 16 vCPUs (AMD EPYC)."]}